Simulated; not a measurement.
{"formula": "Ca4Pt3Cu", "space_group": "Pmm2", "property": "plasma frequency and Fermi velocity", "method": {"name": "r²SCAN", "program": "The DFT code and BoltzTraP2 26.3.1", "known_error": "In our tests on 28 metals, its plasma frequencies missed the measured ones by 13% in the median and were mostly too high, most of all in the magnets Fe and FeSn, at 1.7 and 2.6 times the measured."}, "notes": ["BoltzTraP2 interpolated the bands from 480 irreducible k-points. The sums over the Fermi surface are at 300 K, without spin–orbit coupling. The plasma frequency is Drude's, unscreened. All electrons are taken to have one mean free path λ, which isn't calculated. Correlations that make electrons heavier are left out."], "values": {"plasma_frequency_eV": 3.53, "rms_fermi_velocity_1e5_m_per_s": 6.36, "resistivity_times_mean_free_path_1e-16_ohm_m2": 26.5, "lowest_plasma_frequency_eV": 2.63, "highest_plasma_frequency_eV": 4.17, "resistivity_times_mean_free_path_along_best_axis_1e-16_ohm_m2": 20.3, "resistivity_times_mean_free_path_along_worst_axis_1e-16_ohm_m2": 44.0}, "structure": {"cell": {"a": 3.988, "b": 4.303, "c": 10.702}, "sites": [["Ca", "1a", 0, 0, 0], ["Ca", "1b", 0, 0.5, 0.2907], ["Ca", "1c", 0.5, 0, 0.502], ["Ca", "1d", 0.5, 0.5, 0.7776], ["Pt", "1a", 0, 0, 0.7247], ["Pt", "1b", 0, 0.5, 0.5636], ["Pt", "1c", 0.5, 0, 0.2059], ["Cu", "1d", 0.5, 0.5, 0.0821]], "relaxed_in": "r²SCAN", "starting_structure": "a calculated one from the Alexandria database"}, "ground_state": {"method": "r²SCAN", "program": "dft", "energy_above_hull_meV_per_atom": 39, "magnetic_order": "none"}, "notes_on_the_results": {"notes": ["The plasma frequency is 4.17 eV along b, 3.63 along a and 2.63 along c, with a root mean square of 3.53. On their own k-mesh, these sums have 0.27 states per eV and atom at the Fermi level.", "The resistivity times λ is 20.3 × 10⁻¹⁶ Ω m² along b, 24.3 along a and 44.0 along c, with a harmonic mean of 26.5."]}, "run_times": {"this_property": ["r²SCAN single point with band energies (8 atoms, 240 k-points, bands at 82 k-points): 20 s on 4 vCPUs (AMD EPYC).", "r²SCAN single point with band energies, 4 runs (8 atoms, 240 k-points): from 15 s (bands at 210 k-points) to 24 s (bands at 320 k-points) on 16 vCPUs (AMD EPYC), summing to 78 s.", "BoltzTraP2, band interpolation and Boltzmann transport, 3 runs (8 atoms, 2 bands): from 5 s (82 irreducible k-points) to 6 s (480 irreducible k-points) on 4 vCPUs (AMD EPYC), summing to 16 s.", "Together these used 23 vCPU-minutes."]}}